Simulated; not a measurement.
{"material": "amorphous Ge₄₄Sb₁₄Se₂₉Te₁₃", "family": "infrared chalcogenide glasses", "design": {"base": "Ge", "second": "Te", "second_percent": 13, "third": "Se", "third_percent": 29, "fourth": "Sb", "fourth_percent": 14}, "nominal_atomic_percent": {"Ge": 44.0, "Sb": 14.0, "Se": 29.0, "Te": 13.0}, "method": "One cell of this glass, which learned potentials quenched from the melt and DFT then relaxed. One cell's values scatter about the glass's. The melts were cooled under a load, which was chosen to bring six trial glasses near their measured densities. So fast a quench leaves more disorder than a real glass has, and the composition may really crystallise or unmix. VASP then calculated the cells in r²SCAN+rVV10 at one k-point, without spin. A cell counts as relaxed if no force is over 0.15 eV/Å. A learned potential proposes how the ions follow a strain or a field, and directions in which it slides are pinned. That can leave one cell's modulus a fifth too high. The moduli are Voigt's averages, an upper bound. Neighbours are counted within 0.4 Å of the sum of their covalent radii but not across four-membered rings, and their means are over the atoms. The mean bond length averages each kind of bond's median. The formation energy is from the elements' crystals and molecules, whose runs had their own cutoff and k-meshes, with no correction. The electrons' responses are plain r²SCAN's. The spectrum is of independent electrons on a finer mesh, with the empty bands raised by HSE06's shift. Tauc's line is fitted where α is 100,000 to 400,000 per cm. The index is at 1550 nm, from that spectrum alone. The index leaves out the defects' absorption, below the Tauc gap or under 0.25 eV in r²SCAN. A nearly gapless cell's index can be a fifth from the others'.", "check_against_measurements": {"summary": "Against measurements on chalcogenide films and glasses, this method's mean error, and its root-mean-square error in a change, were: density 3% low and 4% (32 cases, and 1 with no value); Young's modulus 14% low and 20% (32 cases); index 7% high and 11% (18 cases); dielectric constant κ 4% high and 24% (8 cases, and 2 with no value); Tauc gap 22% low and 29% (27 cases). Over amorphous materials of all sorts, they were 1% high and 2% for 50 bond lengths, and 1% high and 13% for 53 coordination numbers. Between like materials the Tauc gap did no better than predicting no change. There were too few cases to judge dielectric constant κ. No formation energy or thermal conductivity was compared.", "properties": {"density": {"bar": "met", "least_change_taken_as_resolved": "10%"}, "Young's modulus": {"bar": "missed, with an error in a change of 20%, against a bar of 13% and 44% for predicting no change", "least_change_taken_as_resolved": "22%"}, "refractive index": {"bar": "missed, with an error in a change of 11%, against a bar of 3.5% and 22% for predicting no change", "least_change_taken_as_resolved": "13%"}, "mean bond length": {"bar": "missed, with an error in a change of 2.7% among films, against a bar of 2% and 22% for predicting no change", "least_change_taken_as_resolved": "4%"}, "mean coordination number": {"bar": "missed, with an error in a change of 13% (15% among films), against a bar of 10% and 69% for predicting no change", "least_change_taken_as_resolved": "17%"}}, "failed": {"Tauc gap, between like materials": "an error in a change of 29%, against a bar of 9% and 24% for predicting no change"}}, "atoms_in_the_cell": {"Ge": 44, "Sb": 14, "Se": 29, "Te": 13}, "density_g_per_cm3": 5.149, "youngs_modulus_gpa": 30.005, "mean_coordination": 3.06, "mean_bond_length_angstrom": 2.578, "formation_energy_ev_per_atom": -0.022, "bulk_modulus_gpa": 22.977, "shear_modulus_gpa": 11.699, "failures": [], "structure_from_the_learned_potential": {"cubic_cell_side_angstrom": 14.152, "positions_angstrom": {"Ge": [[6.759, 8.03, 6.295], [0.636, 7.081, 1.572], [5.373, 1.854, 8.739], [12.764, 3.539, 8.089], [6.76, 10.403, 0.081], [9.802, 8.508, 11.185], [4.745, 11.508, 13.287], [13.897, 0.518, 10.607], [5.258, 2.441, 12.615], [4.159, 13.8, 6.183], [12.211, 1.765, 4.965], [8.867, 11.517, 13.631], [8.893, 0.609, 5.781], [8.908, 3.545, 7.788], [11.078, 6.774, 8.41], [7.282, 10.271, 2.479], [5.869, 13.793, 2.643], [2.159, 12.832, 0.678], [9.572, 3.288, 13.211], [1.475, 10.213, 8.061], [1.595, 13.973, 3.268], [3.698, 8.437, 11.786], [12.045, 5.635, 14.043], [7.994, 12.523, 3.144], [13.239, 9.556, 7.129], [5.129, 13.664, 0.289], [12.773, 14.103, 6.524], [1.906, 4.945, 1.468], [4.689, 7.827, 8.364], [4.518, 4.931, 9.965], [13.802, 1.292, 8.279], [4.541, 11.482, 10.72], [6.812, 0.556, 13.047], [9.887, 12.48, 1.495], [5.864, 13.324, 9.429], [1.475, 3.393, 3.359], [1.856, 4.155, 7.235], [8.503, 13.313, 12.021], [8.64, 7.141, 0.89], [0.55, 13.026, 5.455], [6.92, 5.266, 10.826], [0.256, 1.878, 13.752], [11.39, 12.079, 6.013], [9.291, 8.868, 2.56]], "Sb": [[11.438, 10.328, 2.083], [9.776, 6.269, 12.823], [14.015, 5.742, 12.197], [11.861, 12.995, 10.499], [3.534, 7.002, 4.153], [8.589, 12.108, 5.749], [9.397, 7.994, 5.079], [11.807, 14.084, 0.358], [12.191, 7.252, 5.983], [5.617, 2.326, 2.818], [12.985, 11.956, 12.947], [10.527, 0.822, 12.093], [8.758, 5.221, 4.533], [11.011, 9.939, 13.414]], "Se": [[12.02, 3.978, 5.858], [3.739, 2.649, 10.69], [5.999, 4.598, 13.063], [13.193, 2.529, 11.691], [11.406, 10.768, 8.048], [13.695, 2.003, 3.036], [7.442, 2.96, 9.845], [2.996, 8.808, 6.896], [0.197, 12.308, 1.972], [2.865, 6.69, 10.196], [9.885, 1.254, 7.84], [11.434, 3.468, 0.65], [2.884, 10.566, 0.245], [7.985, 5.177, 2.046], [0.302, 5.12, 8.732], [1.674, 1.79, 7.135], [1.723, 4.089, 13.418], [10.14, 1.404, 3.858], [8.014, 12.361, 9.932], [3.931, 1.704, 0.388], [3.385, 2.328, 4.318], [1.592, 8.541, 3.161], [12.473, 6.768, 1.995], [1.95, 12.556, 7.398], [13.454, 10.896, 5.009], [4.179, 4.558, 7.561], [6.441, 5.683, 5.6], [5.607, 9.341, 10.178], [10.917, 4.444, 9.338]], "Te": [[6.59, 7.934, 13.556], [1.084, 5.373, 5.023], [5.757, 11.939, 7.197], [3.936, 12.457, 3.839], [0.794, 8.122, 13.343], [6.595, 1.827, 5.696], [12.371, 8.004, 10.321], [1.997, 10.493, 10.681], [8.176, 1.65, 0.784], [5.54, 9.289, 4.129], [1.756, 0.015, 12.257], [4.323, 5.658, 1.811], [8.639, 7.381, 8.8]]}}, "structure_relaxed_by_dft": {"cubic_cell_side_angstrom": 14.185, "positions_angstrom": {"Ge": [[6.877, 8.225, 6.428], [0.701, 7.012, 1.524], [5.506, 1.827, 8.723], [12.742, 3.491, 8.024], [6.753, 10.379, 0.187], [9.792, 8.702, 11.281], [4.729, 11.538, 13.43], [13.855, 0.417, 10.417], [5.144, 2.355, 12.554], [4.259, 14.079, 6.154], [12.339, 1.692, 4.837], [8.911, 11.459, 13.775], [8.922, 0.808, 5.704], [8.923, 3.692, 7.841], [11.077, 6.846, 8.434], [7.215, 10.306, 2.602], [5.845, 13.856, 2.646], [1.554, 12.69, 0.522], [9.612, 3.308, 12.885], [1.423, 10.517, 8.185], [1.598, 13.857, 3.249], [3.741, 8.441, 11.837], [11.97, 5.757, 13.99], [7.909, 12.583, 3.203], [13.264, 9.445, 7.539], [5.201, 13.691, 0.287], [12.751, 13.95, 6.317], [1.931, 4.87, 1.365], [4.627, 7.949, 8.389], [4.493, 4.977, 9.874], [13.666, 1.183, 8.105], [4.647, 11.52, 10.862], [6.825, 0.529, 13.0], [9.86, 12.48, 1.637], [6.038, 13.381, 9.55], [1.438, 3.373, 3.281], [1.785, 4.131, 7.195], [8.576, 13.243, 12.11], [8.511, 7.149, 1.021], [0.724, 13.011, 5.535], [6.836, 5.333, 10.862], [0.545, 1.72, 13.442], [11.599, 11.654, 5.7], [9.217, 8.894, 2.643]], "Sb": [[11.405, 10.346, 2.309], [9.639, 6.469, 12.907], [13.902, 5.88, 12.118], [11.981, 12.72, 10.789], [3.535, 6.919, 4.231], [8.546, 12.347, 5.807], [9.344, 7.914, 5.087], [11.747, 14.174, 0.664], [12.021, 7.428, 5.976], [5.541, 2.369, 2.739], [13.168, 12.131, 13.333], [10.643, 0.667, 12.247], [8.658, 5.097, 4.659], [11.191, 10.026, 13.599]], "Se": [[12.083, 3.891, 5.767], [3.763, 2.651, 10.516], [5.879, 4.524, 13.035], [13.268, 2.438, 11.542], [11.367, 10.918, 8.018], [13.691, 2.025, 2.826], [7.482, 3.041, 9.894], [2.996, 9.069, 7.011], [0.196, 11.94, 2.416], [2.873, 6.793, 10.092], [9.812, 1.355, 7.834], [11.424, 3.514, 0.362], [2.887, 10.602, 0.414], [8.075, 5.076, 2.129], [0.237, 5.097, 8.684], [1.649, 1.768, 7.223], [1.688, 4.107, 13.315], [10.218, 1.39, 3.764], [8.196, 12.383, 9.924], [3.76, 1.492, 0.247], [3.344, 2.262, 4.268], [1.675, 8.449, 3.123], [12.562, 6.69, 1.973], [2.314, 12.86, 7.424], [13.989, 10.665, 5.366], [4.114, 4.562, 7.484], [6.458, 5.838, 5.827], [5.701, 9.378, 10.267], [10.968, 4.495, 9.334]], "Te": [[6.29, 7.898, 13.93], [1.023, 5.349, 4.969], [5.941, 12.133, 7.149], [3.966, 12.533, 3.913], [0.855, 8.135, 13.351], [6.772, 2.269, 5.481], [12.355, 8.045, 10.437], [2.155, 10.535, 10.81], [8.266, 1.784, 0.569], [5.476, 9.302, 4.234], [1.898, 0.03, 11.669], [4.35, 5.577, 1.882], [8.649, 7.444, 9.0]]}}, "run_times": ["melt and quench on a learned NEP in LAMMPS, and an anneal on PET-MAD-S 1.6, 6 runs (100 atoms): 723 to 1,198 s each on 4 vCPUs (AMD EPYC, Intel Xeon).", "r²SCAN+rVV10 relaxation in VASP, 6 runs (100 atoms): 530 to 1,289 s each on 16 vCPUs (AMD EPYC, Intel Xeon).", "r²SCAN response to a field in VASP, 2 runs (100 atoms): 2,922 to 3,278 s each on 16 vCPUs (AMD EPYC).", "r²SCAN+rVV10 force constants in VASP, 2 runs (100 atoms): 556 to 699 s each on 16 vCPUs (AMD EPYC).", "r²SCAN+rVV10 elastic constants in VASP, 6 runs (100 atoms): 880 to 2,252 s each on 16 vCPUs (AMD EPYC).", "HSE06 levels in VASP, 4 runs (100 atoms): 155 to 243 s each on 16 vCPUs (AMD EPYC).", "r²SCAN optical spectrum in VASP, 4 runs (100 atoms): 369 to 592 s each on 16 vCPUs (AMD EPYC, Intel Xeon).", "r²SCAN response to a field in VASP, with no result, 2 runs: 173 to 3,306 s each on 16 vCPUs (AMD EPYC, Intel Xeon)."]}